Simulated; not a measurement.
{"formula": "NiAl", "space_group": "Pm-3m", "property": "surface energy and work function", "of": {"face": "(1 1 0)", "termination": "NiAl, with NiAl at 2.02 Å beneath it as cut"}, "method": {"name": "r²SCAN on a slab", "program": "dft", "known_error": "In our r²SCAN tests, work functions were 0.2 eV too low on average and up to 0.7 (37 faces of 16 crystals), and five elements' mean surface energies within 21% of measurement; compounds' are untested."}, "notes": ["The slab has no spin, so any moment that Ni would take up at the face is left out.", "The surface stress is rough: in our test on one face of a metal, it went from 0.8 to 1.9 N/m with the mesh and the thickness.", "The cut breaks 34.5 Ni–Al (2.48 Å), 17.3 Al–Al (2.86 Å) and 17.3 Ni–Ni (2.86 Å) bonds per nm², for the two new faces together.", "The slab is bare and stoichiometric. A learned potential (PET-OMat) chose its cut and starting positions, from which r²SCAN relaxed it. A reconstruction may have been missed, and no other thickness was tried."], "caution": "The crystal's structure or ground state is in some doubt; see the notes after the results.", "structure": {"cell": {"a": 2.863}, "sites": [["Ni", "1a", 0, 0, 0], ["Al", "1b", 0.5, 0.5, 0.5]], "relaxed_in": "r²SCAN", "starting_structure": "a measured one from the Crystallography Open Database", "slab": {"atoms": 16, "thickness_A": 16.2, "surface_cell": {"a": 2.86, "b": 4.05, "gamma": 90.0}}}, "values": {"surface_energy_J_per_m2": 1.78, "work_function_eV": 4.84, "tensile_surface_stress_averaged_over_directions_N_per_m": 3.4, "outer_atoms_move_out_from_slab_middle_A": {"Ni": -0.11, "Al": 0.07}}, "measured": ["The measured work function is 4.81 eV, of the clean (110) face, by photoemission, on a single crystal (Hanbicki et al., arXiv:cond-mat/0205623, 2002).", "A measured value depends on the face, and on how clean and flat the surface was.", "Measured: work function 4.81 eV (CsCl structure (B2), (110) face, photoemission low-energy cutoff).", "Measured: work function 4.8 eV (single crystal, (110) face)."], "ground_state": {"method": "r²SCAN", "program": "dft", "energy_above_hull_meV_per_atom": 0, "magnetic_order": "none"}, "notes_on_the_results": {"notes": ["The remaining notes are on the crystal's structure and ground state.", "Learned potentials relaxed some other structures of this formula and put them higher, and DFT didn't calculate them, so one may still be lower."]}, "run_times": {"this_property": ["The learned potential PET-OMat, screening and relaxations of candidate slabs, 3 runs (at most 112 atoms): from 18 s (1 face) to 41 s (7 faces) on 16 vCPUs (AMD EPYC), summing to 90 s.", "r²SCAN relaxation in a fixed cell, 5 runs (cell with vacuum, 4 steps): from 41 s (20 atoms, 91 k-points) to 2.4 min (16 atoms, 117 k-points) on 16 vCPUs (Intel Xeon), summing to 9.4 min.", "r²SCAN relaxation in a fixed cell (10 atoms, 169 k-points, cell with vacuum, 4 steps): 2.7 min on 4 vCPUs (Intel Xeon).", "r²SCAN single point, 5 runs (cell with vacuum): from 21 s (20 atoms, 190 k-points) to 2.5 min (36 atoms, 112 k-points) on 16 vCPUs (Intel Xeon), summing to 5.3 min.", "r²SCAN single point, 6 runs: from 14 s (2 atoms, 8,303 k-points) to 62 s (2 atoms, 8,778 k-points) on 4 vCPUs (Intel Xeon), summing to 4.0 min.", "Together these used 4.8 vCPU-hours.", "These runs were for 6 cuts of its faces together."]}}